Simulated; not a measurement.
{"material": "amorphous SiO₂/largely crystalline HfO₂ with an oxide layer of Ge, at 3.6×10¹⁴ cations/cm²", "family": "thinner and thicker dipole layers between amorphous silica and largely crystalline hafnia", "design": {"dopant": "Ge", "codopant": null, "share": 50, "cations": 4}, "added_cations_1e14_per_cm2": {"Ge": 3.63}, "method": "Learned potentials made this structure. NEP89 quenched the two films, and PET-MAD relaxed them, and then, with every mass set to 25 u, melted the middle of the stack at 5000 K, held it at 3200 K for 4.5 ps, cooled it to 1400 K in 9 ps and then to 100 K, and relaxed it. r²SCAN at 500 eV (PAW, Γ point, dipole correction) then relaxed it for up to 12 steps, towards 0.12 eV/Å. Atoms tagged 0 stayed where the potentials put them, and those tagged 2 moved as one body. The undoped stacks' and crystalline oxides' values were calculated beforehand in the DFT code, with the same PAW files. A threshold shift is the vacuum step of a blank, which is the same stack with a layer of HfO₂, less this stack's. The blank's layer has as many cations as this one. What HSE06 adds to the blank is taken from a blank with eight. No cell was tested for whether bonds still join the silica to the hafnia.", "check_against_measurements": "At this dose the method failed its check. With La, Al and Y, mean shifts from the blank were 0.165 V off, where predicting no shift gives 0.166, though the three came out in the measured order. From the stack with no layer, which wasn't the check's zero, they were 0.05 V off. The measured values were interpolated or scaled from other doses, and the other elements and quantities are unchecked at this one. No measured shift was compared for Ge.", "limits": "There is no silicon channel, gate metal or fixed charge, and the layer was put at the interface by hand. The potentials have no explicit long-range electrostatics. PET-MAD's energies favour large dipoles more than r²SCAN's do, so it probably exaggerates differences between layers. The slab's free faces can set its gap. The melt's height is fixed by an assumed volume for each oxide, which the added thickness mostly repeats.", "note": "This is one small glass. Its step scatters from glass to glass by 0.6 to 1.2 V, depending on the layer, so only the mean of many is a prediction. A state's shares are as the DFT code divides it among the atoms, and another division would give other shares.", "zero_of_the_shifts": "The blank only adds HfO₂ to HfO₂, which should shift nothing, yet its vacuum step lies 0.21 ± 0.05 V from that of the stack with no layer, for an unknown cause. So the zero of these shifts is unsure by about that much, and those from the blank were mostly more negative than the measured ones.", "threshold_shift_of_all_cells_V": {"mean": 0.013, "standard_error": 0.075, "cells": 125, "mean_from_the_stack_with_no_layer": 0.232}, "r2SCAN": {"vacuum_step_hafnia_less_silica_eV": -2.233, "slab_gap_eV": 3.851, "highest_filled_state_shares": {"O": 0.95, "Si": 0.0, "Hf": 0.04, "Ge": 0.01}, "lowest_empty_state_shares": {"O": 0.39, "Si": 0.0, "Hf": 0.61, "Ge": 0.0}, "threshold_shift_V": 0.819, "largest_force_left_eV_per_angstrom": 0.076, "dopants": {"Ge": {"effective_coordination_number": 4.25, "oxygen_bond_angstrom": 1.783, "share_of_its_oxygens_on_Si": 0.33, "share_of_its_oxygens_on_Hf": 0.6}}, "Si_O_Si_bridges": 41, "oxygens_on_one_Si": 16, "O_O_bonds": 0}, "structure_from_the_learned_potentials": {"cell_angstrom": [10.5, 10.5, 28.0], "elements": "O O O O O Si Si Si Si O Si Si O O O O O O O O Si Si O O Si Si O O O O Si O O Si Si O O Si O O Si Si Si Si O Si O O O O O O Si Si O O O Si O O O O O Si O O O O O Si O O Hf O Hf Hf Hf Hf O O O O O O O O O O O Hf O O O O O O O O O O O O O O Hf Hf Hf O O O O O Hf Hf Hf O O O O O Hf Hf Hf Hf Hf Hf O Hf O Hf Hf O O O O O Hf Hf O O Hf O O O O Ge O O O O O Ge Ge O Ge O", "tags": "011010011110010011100101011000111100001111111011100001110000000000111001221111211121211221222121121212211212212121211212122122221122111121222112111111111111", "positions_angstrom": [[1.5, 6.109, 8.81], [4.711, 8.115, 17.115], [10.441, 2.655, 11.206], [9.453, 1.032, 5.483], [0.853, 0.086, 11.546], [4.208, 8.184, 6.488], [9.647, 2.476, 6.278], [0.995, 8.979, 11.493], [0.447, 1.272, 10.554], [4.14, 10.203, 11.219], [6.942, 4.516, 9.69], [3.072, 6.487, 8.677], [7.533, 4.379, 8.179], [3.217, 3.954, 14.519], [8.498, 3.562, 5.865], [2.8, 2.696, 7.802], [7.18, 8.136, 16.642], [5.972, 6.808, 14.794], [4.651, 8.791, 13.389], [9.347, 2.106, 7.841], [7.524, 4.675, 6.593], [9.81, 5.977, 12.257], [7.769, 8.031, 7.922], [3.109, 6.646, 14.45], [6.704, 9.218, 7.952], [0.214, 7.018, 9.275], [10.421, 8.519, 12.611], [3.265, 4.152, 5.718], [8.193, 6.123, 6.208], [9.105, 8.671, 5.682], [6.366, 1.198, 15.322], [0.699, 1.4, 17.183], [9.556, 0.652, 9.901], [7.284, 0.759, 12.445], [9.963, 10.041, 5.994], [0.976, 9.902, 5.475], [5.645, 8.907, 6.767], [2.952, 1.328, 8.667], [6.471, 0.714, 11.029], [6.343, 0.869, 13.754], [5.174, 5.798, 10.741], [3.539, 9.707, 12.633], [8.944, 3.168, 11.6], [0.529, 6.519, 17.391], [9.914, 6.343, 10.588], [2.338, 2.895, 6.246], [8.22, 2.06, 12.496], [3.868, 6.542, 10.105], [6.725, 6.104, 10.166], [3.351, 7.867, 7.841], [0.69, 3.065, 6.113], [9.98, 10.101, 7.617], [4.397, 5.188, 6.356], [5.278, 0.005, 10.156], [5.92, 9.228, 9.385], [10.478, 6.267, 15.704], [5.934, 4.643, 6.153], [2.359, 10.478, 6.09], [3.961, 5.355, 7.924], [3.424, 9.337, 5.668], [2.252, 0.192, 7.722], [2.692, 1.472, 5.496], [4.458, 0.77, 8.93], [8.807, 7.499, 6.815], [10.143, 7.243, 7.678], [4.354, 6.725, 5.741], [0.756, 8.399, 9.987], [7.962, 3.478, 10.365], [5.378, 4.21, 10.213], [9.003, 0.622, 8.398], [7.481, 0.161, 7.968], [1.87, 1.565, 9.844], [3.886, 4.883, 22.096], [5.036, 3.132, 22.521], [0.34, 9.682, 17.036], [7.955, 1.42, 18.224], [1.683, 5.266, 14.59], [1.718, 1.28, 14.772], [10.286, 3.142, 22.525], [7.622, 0.99, 16.319], [9.461, 8.968, 15.238], [3.91, 3.181, 18.179], [2.594, 3.14, 22.472], [5.941, 2.738, 15.502], [5.356, 4.884, 20.707], [1.406, 6.57, 18.909], [0.783, 5.752, 12.895], [5.355, 8.385, 20.704], [10.282, 10.141, 22.52], [8.078, 8.442, 18.424], [7.84, 10.139, 22.47], [7.882, 8.389, 20.513], [5.357, 1.387, 20.702], [3.871, 10.219, 18.314], [2.591, 10.137, 22.467], [1.458, 9.989, 18.789], [1.475, 3.203, 18.846], [2.635, 1.392, 20.512], [4.757, 5.351, 16.945], [2.633, 8.391, 20.508], [8.184, 9.937, 12.71], [5.033, 10.136, 22.517], [5.031, 6.634, 22.52], [7.041, 6.635, 18.868], [8.669, 7.058, 15.266], [1.221, 10.142, 20.994], [0.361, 3.447, 17.109], [7.884, 4.888, 20.515], [10.282, 6.638, 22.521], [1.693, 10.083, 15.72], [7.839, 6.642, 22.47], [10.42, 0.753, 14.035], [6.475, 3.136, 20.995], [2.543, 1.445, 18.23], [1.224, 3.142, 20.996], [6.569, 10.07, 18.631], [9.004, 3.0, 17.693], [7.886, 1.391, 20.514], [9.138, 10.235, 18.274], [7.843, 3.139, 22.472], [4.281, 3.498, 16.075], [3.884, 8.385, 22.093], [9.134, 8.388, 22.098], [7.972, 4.795, 18.333], [6.47, 6.635, 20.996], [9.137, 4.888, 22.099], [2.59, 6.64, 22.463], [3.889, 1.385, 22.096], [1.806, 5.166, 16.906], [3.132, 5.03, 18.531], [6.472, 10.137, 20.995], [0.105, 8.391, 20.708], [6.824, 3.131, 18.85], [0.76, 3.333, 15.17], [2.983, 0.484, 13.452], [3.982, 6.697, 19.047], [9.138, 1.391, 22.099], [2.928, 8.252, 18.446], [0.107, 1.394, 20.709], [2.635, 4.886, 20.51], [1.22, 6.64, 20.992], [9.764, 7.737, 17.656], [5.258, 0.15, 15.922], [0.105, 4.89, 20.706], [9.077, 4.539, 12.381], [4.603, 7.066, 13.697], [3.076, 1.854, 16.296], [7.502, 5.64, 16.516], [5.062, 6.068, 12.324], [1.559, 7.895, 16.982], [9.955, 5.243, 17.938], [9.666, 9.757, 13.633], [5.293, 9.769, 17.376], [2.426, 8.62, 12.123], [5.898, 6.708, 16.57], [8.821, 6.748, 13.366]]}, "structure_after_r2SCAN": {"cell_angstrom": [10.5, 10.5, 28.0], "elements": "O O O O O Si Si Si Si O Si Si O O O O O O O O Si Si O O Si Si O O O O Si O O Si Si O O Si O O Si Si Si Si O Si O O O O O O Si Si O O O Si O O O O O Si O O O O O Si O O Hf O Hf Hf Hf Hf O O O O O O O O O O O Hf O O O O O O O O O O O O O O Hf Hf Hf O O O O O Hf Hf Hf O O O O O Hf Hf Hf Hf Hf Hf O Hf O Hf Hf O O O O O Hf Hf O O Hf O O O O Ge O O O O O Ge Ge O Ge O", "tags": "011010011110010011100101011000111100001111111011100001110000000000111001221111211121211221222121121212211212212121211212122122221122111121222112111111111111", "positions_angstrom": [[1.5, 6.109, 8.81], [4.509, 7.719, 16.887], [10.41, 2.562, 11.251], [9.453, 1.032, 5.483], [0.831, -0.005, 11.546], [4.208, 8.184, 6.488], [9.647, 2.476, 6.278], [0.981, 8.889, 11.414], [0.447, 1.205, 10.562], [4.233, 10.097, 11.226], [6.911, 4.372, 9.67], [3.072, 6.487, 8.677], [7.533, 4.379, 8.179], [3.101, 3.676, 14.32], [8.498, 3.562, 5.865], [2.8, 2.696, 7.802], [6.983, 7.802, 16.399], [5.804, 6.41, 14.67], [4.592, 8.46, 13.283], [9.347, 2.106, 7.841], [7.524, 4.675, 6.593], [9.691, 5.854, 12.086], [7.769, 8.031, 7.922], [2.927, 6.376, 14.325], [6.704, 9.218, 7.952], [0.184, 6.979, 9.226], [10.455, 8.327, 12.524], [3.265, 4.152, 5.718], [8.193, 6.123, 6.208], [9.105, 8.671, 5.682], [6.2, 0.804, 15.07], [0.498, 1.022, 16.864], [9.55, 0.62, 9.902], [7.273, 0.59, 12.268], [9.963, 10.041, 5.994], [0.976, 9.902, 5.475], [5.645, 8.907, 6.767], [2.952, 1.328, 8.667], [6.51, 0.705, 10.846], [6.24, 0.504, 13.504], [5.111, 5.599, 10.691], [3.557, 9.468, 12.538], [8.868, 3.016, 11.561], [0.28, 6.117, 17.098], [9.824, 6.256, 10.454], [2.338, 2.895, 6.246], [8.173, 1.904, 12.491], [3.888, 6.495, 10.092], [6.705, 5.914, 10.272], [3.351, 7.867, 7.841], [0.69, 3.065, 6.113], [9.98, 10.101, 7.617], [4.397, 5.188, 6.356], [5.276, -0.046, 10.097], [5.893, 9.161, 9.353], [10.222, 5.867, 15.429], [5.934, 4.643, 6.153], [2.359, 10.478, 6.09], [3.961, 5.355, 7.924], [3.424, 9.337, 5.668], [2.252, 0.192, 7.722], [2.692, 1.472, 5.496], [4.458, 0.77, 8.93], [8.807, 7.499, 6.815], [10.143, 7.243, 7.678], [4.354, 6.725, 5.741], [0.671, 8.376, 9.913], [7.893, 3.258, 10.3], [5.314, 4.058, 10.051], [9.003, 0.622, 8.398], [7.481, 0.161, 7.968], [1.869, 1.525, 9.861], [3.61, 4.47, 21.786], [4.76, 2.719, 22.211], [0.13, 9.301, 16.7], [7.743, 1.015, 17.94], [1.537, 4.954, 14.368], [1.561, 0.937, 14.58], [10.01, 2.728, 22.215], [7.452, 0.544, 16.048], [9.258, 8.632, 15.046], [3.673, 2.785, 17.958], [2.318, 2.726, 22.162], [5.795, 2.346, 15.273], [5.081, 4.47, 20.397], [1.145, 6.181, 18.618], [0.658, 5.559, 12.705], [5.08, 7.972, 20.395], [10.007, 9.727, 22.21], [7.886, 8.087, 18.151], [7.565, 9.726, 22.16], [7.607, 7.976, 20.203], [5.082, 0.973, 20.392], [3.646, 9.841, 18.019], [2.316, 9.723, 22.158], [1.221, 9.586, 18.498], [1.209, 2.806, 18.545], [2.36, 0.978, 20.203], [4.592, 4.935, 16.765], [2.358, 7.977, 20.198], [8.158, 9.736, 12.409], [4.758, 9.722, 22.208], [4.755, 6.22, 22.21], [6.715, 6.234, 18.512], [8.424, 6.724, 15.037], [0.946, 9.728, 20.685], [0.126, 3.065, 16.801], [7.609, 4.474, 20.205], [10.006, 6.224, 22.211], [1.591, 9.704, 15.513], [7.564, 6.229, 22.161], [10.201, 0.439, 14.014], [6.199, 2.722, 20.685], [2.326, 1.056, 17.944], [0.949, 2.729, 20.687], [6.338, 9.692, 18.359], [8.764, 2.597, 17.359], [7.61, 0.978, 20.204], [8.936, 9.847, 18.012], [7.568, 2.726, 22.162], [4.138, 3.12, 15.842], [3.608, 7.971, 21.783], [8.859, 7.975, 21.788], [7.754, 4.362, 18.032], [6.195, 6.222, 20.686], [8.862, 4.474, 21.789], [2.314, 6.227, 22.154], [3.614, 0.972, 21.786], [1.562, 4.808, 16.627], [2.893, 4.642, 18.248], [6.197, 9.723, 20.685], [-0.17, 7.977, 20.398], [6.59, 2.706, 18.544], [0.629, 2.987, 14.888], [2.946, 0.202, 13.373], [3.704, 6.314, 18.781], [8.862, 0.977, 21.79], [2.679, 7.878, 18.141], [-0.168, 0.981, 20.399], [2.359, 4.472, 20.201], [0.944, 6.226, 20.682], [9.512, 7.315, 17.367], [5.064, -0.22, 15.652], [-0.17, 4.476, 20.396], [8.926, 4.431, 12.268], [4.444, 6.74, 13.594], [2.913, 1.506, 16.053], [7.338, 5.243, 16.26], [4.879, 5.67, 12.28], [1.304, 7.495, 16.686], [9.724, 4.83, 17.675], [9.514, 9.462, 13.471], [5.076, 9.379, 17.095], [2.435, 8.463, 11.915], [5.742, 6.31, 16.464], [8.669, 6.664, 13.124]]}, "run_times": ["melt and quench of 2 cells with the learned potential PET-MAD, 64 runs (156 atoms): 2,518 to 5,607 s each on 4 vCPUs (AMD EPYC, Intel Xeon).", "r²SCAN relaxation, 128 runs (156 atoms): 89 to 1,239 s each on 16 vCPUs (AMD EPYC, Intel Xeon).", "HSE06 single point, 3 runs (156 atoms): 444 to 1,556 s each on 16 vCPUs (AMD EPYC, Intel Xeon)."]}